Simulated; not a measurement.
{"formula": "ZrCrFe", "space_group": "Amm2", "property": "magnetocrystalline anisotropy and orbital moments", "method": {"name": "r²SCAN with spin–orbit coupling, in the projected form, by second variation, summed by tetrahedra, without the spins' canting", "program": "dft", "known_error": "On 20 ferromagnetic metals in our tests, given their measured structures and orders, it had the measured easy direction for 16 and the anisotropy constant within a factor of two for 10, but another order can reverse its sign. r²SCAN has no unique form for spins that can tilt. On 60 random magnets with small cells, in the DFT code but with smearing, older PAW data and coarser k-meshes, the spin–orbit part in its multicollinear form, which we trust less, differed from the projected form's by a median of 21%, and had the other sign for 6."}, "notes": ["The anisotropy field is 2K/M, the magnetic hardness is √(K/μ₀M²), and the bound on the energy product is for a coercivity as large as that field.", "The anisotropy is for 0 K, and includes the dipolar energy. We haven't tested the orbital moments against measurements.", "The remaining notes are on the crystal's structure and ground state.", "r²SCAN puts the magnetic metals Cr, Fe and Co too low in energy beside many of their compounds, so one that has been made can seem unstable, most of all where that element is among its competing phases.", "r²SCAN can give a metal moments that are too large, or that the real one lacks, and can choose the wrong order."], "structure": {"cell": {"a": 8.274, "b": 5.215, "c": 8.739}, "sites": [["Zr", "4c", 0.1904, 0, 0], ["Zr", "4c", 0.3159, 0, 0.3351], ["Cr", "2a", 0, 0, 0.4776], ["Cr", "2b", 0.5, 0, 0.8294], ["Cr", "4d", 0, 0.2535, 0.2384], ["Fe", "4c", 0.253, 0, 0.6644], ["Fe", "4e", 0.5, 0.2466, 0.0791]], "relaxed_in": "r²SCAN", "starting_structure": "a calculated one from the Materials Project"}, "values": {"anisotropy_constant_MJ_per_m3": 0.18, "anisotropy_energy_meV_per_magnetic_atom": 0.027, "easy_axis": "b", "hard_axis": "a", "direction_is_clear_of_the_k_point_error": true, "anisotropy_field_T": 2.0, "magnetic_hardness_parameter": 2.11, "bound_on_the_energy_product_kJ_per_m3": 10, "spin_magnetisation_T": 0.23, "orbital_moments_μB": {"spins along b": {"Zr1": 0.001, "Zr2": -0.007, "Cr1": -0.021, "Cr2": -0.026, "Cr3": -0.03, "Fe1": 0.049, "Fe2": 0.048}, "spins along c": {"Zr1": -0.003, "Zr2": -0.002, "Cr1": -0.031, "Cr2": -0.033, "Cr3": -0.03, "Fe1": 0.047, "Fe2": 0.051}}}, "ground_state": {"method": "r²SCAN", "program": "dft", "energy_above_hull_meV_per_atom": 122, "magnetic_order": "ferrimagnetic"}, "notes_on_the_results": {"notes": ["In the calculated order, spins are opposed in all of the Cr1–Cr3 pairs at 2.47 Å and in all of the Cr2–Fe1 pairs at 2.50 Å. An element's sites are numbered as they come in the structure. The real crystal's pattern can be another.", "Spin–orbit coupling is added to the collinear state by second variation. In r²SCAN the spin moments within atomic spheres are Zr1 −0.08, Zr2 −0.17, Cr1 2.48, Cr2 −2.28, Cr3 −2.44, Fe1 2.54, Fe2 2.66 μB. The magnetic atoms are taken to be those of Cr1, Cr2, Cr3, Fe1 and Fe2.", "The easiest direction is b. Spins along c cost 0.0271 meV per magnetic atom more, and along a, the hardest, 0.0984. The barrier between the first two is K = 0.184 MJ/m³, to within about 0.049 from the k-points and how they are summed.", "In meV per magnetic atom, the energy along c less that along b is made of −0.029 from spin–orbit coupling in second variation with smearing, +0.003 from removing the smearing and +0.053 from the dipolar fields between the atoms (without a sample's shape). Half the change in each element's spin–orbit energy is Zr −0.022, Cr +0.029, Fe −0.038. That splits what two elements cause together equally between them, and would add up to the first part if second order were exact.", "Orbital moments are means over a site's atoms, projected on orthogonalised (Löwdin) atomic orbitals, in second variation, and positive where parallel to the atom's spin.", "The dipolar part is summed over the spin density of the run without spin–orbit coupling. It leaves out each atom's field on itself, taking an atom to be all the points that lie nearest to it. With touching spheres as the atoms, it would be +0.054 meV per magnetic atom, in place of +0.053.", "In its projected form, r²SCAN sees the spin density only along the direction that is being tested, so a tilt of the spins away from that direction has no exchange field. Symmetry lets the spins cant when they lie along some of these directions. The projected form leaves out the energy of that canting, which can exceed the whole anisotropy, and reverse its sign.", "The finest k-mesh has 1,440 points. The directions' energies are summed on it by tetrahedra, which have no smearing but converge more slowly with the k-mesh. The density, the spin and orbital moments and the elements' shares have a Gaussian smearing of 0.1 eV. The PAW data and the cutoff, of 561 eV, are the defaults of the DFT code."]}, "run_times": {"this_property": ["r²SCAN single point (12 atoms, 180 k-points, spin-polarised): 2.1 min on 4 vCPUs (Intel Xeon).", "NumPy and SciPy, dipolar sum over the spin density: 13 s on 4 vCPUs (Intel Xeon).", "r²SCAN single point with force-theorem magnetic anisotropy, continued from the converged state (12 atoms, 180 k-points, 1,440-point k-mesh for the non-self-consistent bands, spin-polarised): 20 min on 4 vCPUs (Intel Xeon).", "Together these used 88 vCPU-minutes."]}}